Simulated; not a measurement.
{"formula": "C4H8Cl3GaO", "space_group": "P2_1/m", "property": "Bader charges", "method": {"name": "r²SCAN+rVV10, with Bader's analysis of the density", "program": "our DFT code", "known_error": "In our tests on over 100 crystals, our DFT code's and VASP's mean charges of an element differed by 0.01 e in the median, and by about 0.3 e at most, in perchlorates, where our DFT code's match a calculation with all the electrons."}, "notes": ["Sites are numbered by element in the order of the structure's list, and are given only where an element's atoms differ by 0.05 e or more.", "A Bader charge is not an oxidation state: in a salt it's usually smaller, and in an alloy it also counts how the atoms share the space.", "Our own script averages the atoms' charges, and gives any maximum of the density on a bond between two like atoms of a non-metal or metalloid to those atoms.", "The remaining notes are on the crystal's structure and ground state.", "In a crystal of molecules, the gap in r²SCAN+rVV10 was typically 35 to 45% narrower than by G₀W₀ in our tests."], "caution": "The crystal's structure or ground state is in some doubt; see the notes after the results.", "values": {"mean_charges_e": {"Ga": 1.72, "H": 0.06, "C": 0.19, "O": -1.12, "Cl": -0.6}, "charges_of_unlike_sites_e": {"C1": 0.37, "C2": 0.01}, "mean_basin_volumes_Å3": {"Ga": 10.4, "H": 6.5, "C": 8.6, "O": 10.9, "Cl": 33.8}}, "structure": {"cell": {"a": 6.02, "b": 10.485, "c": 6.862, "beta": 103.81}, "sites": [["Ga", "2e", 0.0784, 0.25, 0.4037], ["H", "4f", 0.1992, 0.1223, 0.8379], ["H", "4f", 0.2841, 0.64, 0.0814], ["H", "4f", 0.3819, 0.0579, 0.6911], ["H", "4f", 0.5416, 0.1379, 0.0928], ["C", "4f", 0.3534, 0.1379, 0.7834], ["C", "4f", 0.4419, 0.6761, 0.0507], ["O", "2e", 0.314, 0.25, 0.6514], ["Cl", "2e", 0.7618, 0.25, 0.4969], ["Cl", "4f", 0.146, 0.0778, 0.2576]], "relaxed_in": "r²SCAN+rVV10", "starting_structure": "a measured one from the Crystallography Open Database"}, "ground_state": {"method": "r²SCAN+rVV10", "program": "our DFT code", "energy_above_hull_meV_per_atom": 76, "magnetic_order": "none"}, "notes_on_the_results": {"notes": ["The remaining notes are on the crystal's structure and ground state.", "The crystal's relaxation moved far from the starting structure.", "Its volume ends 7% smaller and its cell's c ends 6% shorter than in the measured structure from which it began. The calculation leaves out thermal and zero-point expansion."]}, "run_times": {"this_property": ["Our DFT code, r²SCAN+rVV10 single point with Bader charges (34 atoms, 90 k-points): 22 s on 16 vCPUs (Intel Xeon)."]}}